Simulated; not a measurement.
{"formula": "Sn4OF6", "space_group": "P2_12_12_1", "property": "dielectric response", "method": {"name": "r²SCAN perturbation theory, at 0 K", "program": "dft", "known_error": "In our tests against measurements, in r²SCAN, electronic permittivities of main-group and closed-shell compounds were typically 4% too high (65 crystals), and static ones under 20 were 4% off (85, mostly measured at room temperature)."}, "notes": ["The indices and the reflectance, at normal incidence, hold well below the gap and above the vibrations, and the polarisability is by Clausius and Mossotti's relation. A single permittivity is a mean over directions, and the single index and the reflectance follow from the mean electronic permittivity. The principal indices are listed lowest first, and the birefringence is their spread.", "Tensors have x along a and y in the plane of a and b, and a Born tensor is that of the atom at its site's listed position, with a row for each direction of the field. An element's sites are numbered in the structure's order.", "The listed frequencies are harmonic, at Γ and transverse, with each degenerate set given once. Stability away from Γ wasn't calculated.", "The static permittivity is for a cell that keeps its shape, so it leaves out any part from a piezoelectric strain.", "The values leave out spin–orbit coupling.", "The remaining notes are on the crystal's structure and ground state.", "The gap of a halide in r²SCAN is typically 25 to 35% too narrow, by our tests."], "values": {"static_permittivity": 12.3, "electronic_permittivity": 3.42, "ionic_permittivity": 8.87, "refractive_index": 1.85, "principal_refractive_indices": [1.845, 1.847, 1.857], "birefringence": 0.013, "reflectance_below_the_gap": 0.089, "electronic_polarisability_Å3_per_formula_unit": 22.9, "static_permittivity_tensor": [[11.3, 0, 0], [0, 9.57, 0], [0, 0, 16.0]], "electronic_permittivity_tensor": [[3.4, 0, 0], [0, 3.41, 0], [0, 0, 3.45]], "born_charges_e": [{"site": "Sn1", "mean": 2.83, "tensor": [[2.79, -0.21, -0.24], [-0.18, 3.03, -0.24], [-0.27, -0.1, 2.68]]}, {"site": "Sn2", "mean": 2.64, "tensor": [[2.39, -0.11, -0.02], [-0.17, 2.73, -0.11], [0.14, -0.12, 2.79]]}, {"site": "Sn3", "mean": 2.81, "tensor": [[2.83, -0.51, -0.21], [-0.39, 2.76, 0.07], [-0.41, 0, 2.84]]}, {"site": "Sn4", "mean": 2.97, "tensor": [[2.69, 0.03, -0.43], [0.2, 2.83, 0.09], [-0.33, 0.05, 3.39]]}, {"site": "O", "mean": -2.2, "tensor": [[-1.81, -0.91, -0.95], [-0.8, -2.35, 0.1], [-0.55, 0.62, -2.45]]}, {"site": "F1", "mean": -1.51, "tensor": [[-1.02, -0.03, 0.41], [-0.01, -0.97, -0.4], [0.56, -0.73, -2.55]]}, {"site": "F2", "mean": -1.54, "tensor": [[-1.34, 1.06, -0.34], [0.82, -1.99, -0.15], [-0.49, 0.05, -1.29]]}, {"site": "F3", "mean": -1.47, "tensor": [[-1.85, -0.26, -1.23], [-0.33, -0.63, -0.25], [-0.88, -0.12, -1.91]]}, {"site": "F4", "mean": -1.52, "tensor": [[-2.05, -1.22, -0.15], [-0.85, -1.84, -0.1], [-0.09, -0.06, -0.68]]}, {"site": "F5", "mean": -1.55, "tensor": [[-0.84, 0.48, -0.38], [0.47, -2.73, 0.43], [-0.27, 0.55, -1.09]]}, {"site": "F6", "mean": -1.46, "tensor": [[-1.78, 0.44, -0.84], [0.28, -0.85, 0.5], [-0.83, 0.65, -1.74]]}], "infrared_active_frequencies_cm-1": [22, 23, 23, 31, 35, 40, 47, 49, 50, 55, 57, 57, 66, 70, 72, 76, 77, 78, 80, 82, 86, 87, 92, 95, 97, 100, 102, 103, 104, 104, 112, 112, 126, 132, 133, 135, 140, 142, 144, 147, 160, 161, 162, 164, 167, 180, 183, 185, 189, 194, 195, 198, 204, 211, 215, 222, 222, 223, 229, 230, 230, 234, 241, 242, 245, 249, 249, 251, 262, 279, 291, 292, 324, 339, 339, 344, 344, 354, 360, 366, 368, 372, 384, 385, 404, 408, 409, 442, 452, 458, 560, 575, 576, 607, 611, 617], "permittivity_that_each_adds": [0.03, 0.08, 0.07, 0.03, 0.04, 0.13, 0.14, 0.2, 0.02, 0.15, 0.0, 0.14, 0.03, 1.07, 0.57, 0.0, 0.07, 0.07, 0.01, 0.27, 0.14, 0.03, 0.14, 0.0, 0.08, 0.18, 0.01, 0.04, 0.05, 0.14, 0.03, 0.29, 0.1, 0.02, 0.04, 0.04, 0.03, 0.03, 0.01, 0.15, 0.03, 0.19, 0.49, 0.0, 0.02, 0.11, 0.12, 0.32, 0.01, 0.13, 0.07, 0.04, 0.16, 0.0, 0.01, 0.07, 0.08, 0.28, 0.04, 0.0, 0.0, 0.02, 0.0, 0.02, 0.07, 0.13, 0.0, 0.0, 0.0, 0.15, 0.0, 0.0, 0.27, 0.11, 0.0, 0.07, 0.27, 0.0, 0.22, 0.03, 0.05, 0.03, 0.01, 0.11, 0.05, 0.0, 0.03, 0.05, 0.08, 0.01, 0.0, 0.08, 0.08, 0.0, 0.0, 0.02], "other_optical_frequencies_cm-1": [23, 28, 34, 42, 58, 71, 79, 88, 95, 97, 102, 115, 133, 138, 145, 159, 168, 185, 201, 203, 223, 228, 235, 247, 280, 322, 336, 361, 369, 391, 414, 557, 587], "highest_polar_longitudinal_frequency_cm-1": 625}, "structure": {"cell": {"a": 4.944, "b": 10.813, "c": 16.081}, "sites": [["Sn", "4a", 0.0374, 0.0288, 0.1911], ["Sn", "4a", 0.0357, 0.7004, 0.681], ["Sn", "4a", 0.0367, 0.9118, 0.5138], ["Sn", "4a", 0.1404, 0.3064, 0.5912], ["O", "4a", 0.1652, 0.8685, 0.6332], ["F", "4a", 0.1326, 0.7879, 0.7954], ["F", "4a", 0.1481, 0.2373, 0.9662], ["F", "4a", 0.1507, 0.5261, 0.4255], ["F", "4a", 0.153, 0.7205, 0.2978], ["F", "4a", 0.1988, 0.1209, 0.6194], ["F", "4a", 0.2284, 0.7641, 0.9644]], "relaxed_in": "r²SCAN", "starting_structure": "a calculated one from the Materials Project"}, "ground_state": {"method": "r²SCAN", "program": "dft", "energy_above_hull_meV_per_atom": 0, "magnetic_order": "none"}, "notes_on_the_results": {"notes": ["Of the 8.87 that the ions add to the mean permittivity, 1.07 comes from the vibration at 70 cm⁻¹ (kinetic energy 67% Sn and 32% F). The lowest vibration that adds 0.1 or more is at 40 cm⁻¹ (73% Sn and 25% F), and adds 0.13. The polar vibrations' mean frequency, weighted by what each adds and taken over inverse squares, is 83 cm⁻¹. That leaves out those under 23 cm⁻¹, which together add only 0.03.", "The lowest optical vibration's kinetic energy is 80% Sn and 18% F, and the highest one's 82% O and 11% F."]}, "run_times": {"this_property": ["r²SCAN DFPT Γ-point phonons, permittivity and Born charges with their ground state (44 atoms, 16 k-points, further k-points of its own for the field's response): 4.4 min on 16 vCPUs (AMD EPYC)."]}}